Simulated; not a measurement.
{"series": "on bare InP(110): TiL₄ dissociates at its bond to L", "what_changes": "the ligand L", "about": "These values are gathered from the members' own records, and the series may have further members that aren't given here. A pair of members is compared in the methods that have both. The methods disagree on it if two put it in opposite orders, each by more than any stated margin, and it's otherwise too close to tell if one is within that margin. Signs are counted likewise. A percentage is null where the mean size is within the margin. Agreement between methods doesn't show that they're right.", "quantities": [{"quantity": "the adsorption energy, in eV", "methods_and_checks": ["Plane-wave PAW DFT on slabs in the DFT code, with no zero-point terms. A learned potential proposed the structures, r²SCAN+rVV10 converged them, and any other method is a single point on those. This sort of step missed our check against measurements. Against 2 measured activation energies of water's and methanol's sticking on Si(001), with zero-point terms added, r²SCAN+rVV10 was off by 0.45 eV on average (123% of their mean size), and too low in each. On the same structures the error was 0.27 eV (74%) in HSE06-D3(BJ), 0.33 eV (92%) in rev-vdW-DF2, 0.15 eV (40%) in RPBE. An apparent activation energy of sticking is only a rough measure of the saddle's energy from the gas. No precursor was checked. RPBE has no dispersion term, so can put a state that dispersion binds, as it does a large adsorbed molecule, far too high. The methods' agreement is therefore also counted without it."], "members": [{"member": "Cl", "r²SCAN+rVV10": -1.24, "HSE06-D3(BJ)": -1.51, "rev-vdW-DF2": -0.99, "RPBE": 0.17}, {"member": "NMe₂", "note": "Its own record lists a doubt. Its path starts with one bond already parted, for which no saddle was located.", "r²SCAN+rVV10": -1.63, "HSE06-D3(BJ)": -1.75, "rev-vdW-DF2": -1.21, "RPBE": 0.91, "ωB97M-V": -1.7}], "agreement": {"margin": 0.03, "all methods but RPBE": {"on_each_member's_sign": {"agree": 2, "disagree": 0}, "on_each_pair's_order": {"agree": 1, "disagree": 0}}, "all methods": {"on_each_member's_sign": {"agree": 0, "disagree": 2}, "on_each_pair's_order": {"agree": 0, "disagree": 1}}, "HSE06-D3(BJ) against r²SCAN+rVV10": {"on_each_member's_sign": {"agree": 2, "disagree": 0}, "on_each_pair's_order": {"agree": 1, "disagree": 0}, "mean_difference": -0.195, "mean_absolute_difference_as_percent_of_the_mean_size": 13.6, "mean_absolute_difference_in_changes_between_members_as_percent_of_their_mean_size": 38.5}, "rev-vdW-DF2 against r²SCAN+rVV10": {"on_each_member's_sign": {"agree": 2, "disagree": 0}, "on_each_pair's_order": {"agree": 1, "disagree": 0}, "mean_difference": 0.335, "mean_absolute_difference_as_percent_of_the_mean_size": 23.3, "mean_absolute_difference_in_changes_between_members_as_percent_of_their_mean_size": 43.6}, "RPBE against r²SCAN+rVV10": {"on_each_member's_sign": {"agree": 0, "disagree": 2}, "on_each_pair's_order": {"agree": 0, "disagree": 1}, "mean_difference": 1.98, "mean_absolute_difference_as_percent_of_the_mean_size": 137.6, "mean_absolute_difference_in_changes_between_members_as_percent_of_their_mean_size": 289.7}}}, {"quantity": "the reaction energy, in eV", "methods_and_checks": ["Plane-wave PAW DFT on slabs in the DFT code, with no zero-point terms. A learned potential proposed the structures, r²SCAN+rVV10 converged them, and any other method is a single point on those. This sort of step missed our check against measurements. Against 2 measured activation energies of water's and methanol's sticking on Si(001), with zero-point terms added, r²SCAN+rVV10 was off by 0.45 eV on average (123% of their mean size), and too low in each. On the same structures the error was 0.27 eV (74%) in HSE06-D3(BJ), 0.33 eV (92%) in rev-vdW-DF2, 0.15 eV (40%) in RPBE. An apparent activation energy of sticking is only a rough measure of the saddle's energy from the gas. No precursor was checked. RPBE has no dispersion term, so can put a state that dispersion binds, as it does a large adsorbed molecule, far too high. The methods' agreement is therefore also counted without it."], "members": [{"member": "Cl", "r²SCAN+rVV10": -1.29, "HSE06-D3(BJ)": -1.6, "rev-vdW-DF2": -1.05, "RPBE": 0.05}, {"member": "NMe₂", "note": "Its own record lists a doubt. In RPBE another of its products lies lower.", "r²SCAN+rVV10": -1.16, "HSE06-D3(BJ)": -1.41, "rev-vdW-DF2": -0.8, "RPBE": 1.16}], "agreement": {"margin": 0.03, "all methods but RPBE": {"on_each_member's_sign": {"agree": 2, "disagree": 0}, "on_each_pair's_order": {"agree": 1, "disagree": 0}}, "all methods": {"on_each_member's_sign": {"agree": 0, "disagree": 2}, "on_each_pair's_order": {"agree": 1, "disagree": 0}}, "HSE06-D3(BJ) against r²SCAN+rVV10": {"on_each_member's_sign": {"agree": 2, "disagree": 0}, "on_each_pair's_order": {"agree": 1, "disagree": 0}, "mean_difference": -0.28, "mean_absolute_difference_as_percent_of_the_mean_size": 22.9, "mean_absolute_difference_in_changes_between_members_as_percent_of_their_mean_size": 46.2}, "rev-vdW-DF2 against r²SCAN+rVV10": {"on_each_member's_sign": {"agree": 2, "disagree": 0}, "on_each_pair's_order": {"agree": 1, "disagree": 0}, "mean_difference": 0.3, "mean_absolute_difference_as_percent_of_the_mean_size": 24.5, "mean_absolute_difference_in_changes_between_members_as_percent_of_their_mean_size": 92.3}, "RPBE against r²SCAN+rVV10": {"on_each_member's_sign": {"agree": 0, "disagree": 2}, "on_each_pair's_order": {"agree": 1, "disagree": 0}, "mean_difference": 1.83, "mean_absolute_difference_as_percent_of_the_mean_size": 149.4, "mean_absolute_difference_in_changes_between_members_as_percent_of_their_mean_size": 753.8}}}]}